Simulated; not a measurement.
{"formula": "Na2PuSbTe4", "space_group": "P2/m", "property": "effective masses", "method": {"name": "r²SCAN+rVV10 without spin–orbit coupling or phonons, as the bare bands' conductivity masses, averaged over each edge's carriers at 300 K", "program": "The DFT code and BoltzTraP2 26.3.1", "known_error": "We have no test on magnets or on bands as narrow as its electrons', whose masses depend strongly on the functional, and whose real carriers often hop as small polarons."}, "notes": ["A carrier's mass is the harmonic mean over directions.", "The distance to the next band is the least at one k-point, among the states within 0.1 eV of the edge.", "The moments are held in their order, which a real crystal may have lost at 300 K. Another order, even of nearly the same energy, can halve or double a heavy mass.", "Values are capped at 50 mₑ. A heavier mass is only rough, and the interpolation's noise can make it far too light.", "In reality an actinide's 5f bands are much changed by spin–orbit coupling and by correlation, which are left out, so the figures for any edge that is made of them are only a rough guide.", "The remaining notes are on the crystal's structure and ground state.", "A partly filled 5f shell has several states in r²SCAN, and a calculation can end in one that is up to 0.1 eV per atom above the lowest, with another gap and another ranking of the magnetic orders.", "With moments on an open 5f shell, the gap in r²SCAN+rVV10 was typically one to two thirds of HSE06's in our tests, both without spin–orbit coupling, which may narrow them.", "r²SCAN+rVV10 can choose the wrong magnetic order, or give one to a crystal that really has none."], "caution": "Some of these results are doubtful; see the notes after them.", "values": {"electron_mass_mₑ": 11, "electron_masses_by_direction_mₑ": {"along b": 3.6, "at 3° from c": "over 50", "at 3° from the normal to the bc plane": "over 50"}, "electron_density_of_states_mass_mₑ": 9.5, "effective_density_of_conduction_states_at_300_K_per_cm3": 7.3e+20, "distance_to_the_next_conduction_band_of_its_spin_eV": 0.11, "hole_mass_mₑ": 0.54, "hole_masses_by_direction_mₑ": {"along b": 0.19, "at 11° from [10−1]": 3.3, "at 11° from [101]": 7.6}, "hole_density_of_states_mass_mₑ": 1.9, "effective_density_of_valence_states_at_300_K_per_cm3": 6.4e+19, "distance_to_the_next_valence_band_of_its_spin_eV": 0.22}, "structure": {"cell": {"a": 7.734, "b": 4.472, "c": 7.815, "beta": 109.41}, "sites": [["Na", "1a", 0, 0, 0], ["Na", "1e", 0.5, 0.5, 0], ["Pu", "1f", 0, 0.5, 0.5], ["Sb", "1g", 0.5, 0, 0.5], ["Te", "2m", 0.2512, 0, 0.7379], ["Te", "2n", 0.2593, 0.5, 0.2649]], "relaxed_in": "r²SCAN+rVV10", "starting_structure": "a calculated one from the Alexandria database"}, "ground_state": {"method": "r²SCAN+rVV10", "program": "dft", "energy_above_hull_meV_per_atom": 8, "magnetic_order": "antiferromagnetic"}, "notes_on_the_results": {"notes": ["Electrons: 3.59 mₑ along b, 580 at 3° from c and 2700 at 3° from the normal to the bc plane, with a harmonic mean of 10.7. Their density-of-states mass, with all bands and valleys, is 9.49 mₑ. At the edge's own wavevector, the next band of its spin lies 0.15 eV higher. Among the states within 0.1 eV of the edge, that vertical distance falls to about 0.11 eV.", "The gap of these bands, 0.53 eV, is well under HSE06's, 1.21, so a light band's mass is probably too light.", "The magnetic cell is twice as large as the crystal's primitive cell. That folds the bands, so the next band can be the same one, brought from another wavevector.", "The remaining notes are on the crystal's structure and ground state.", "The ground state's moments on plutonium are the spins alone, without the orbital moments that spin–orbit coupling brings. The real moments on plutonium, and their order, may be quite different, or they may vanish."]}, "run_times": {"this_property": ["r²SCAN+rVV10 single point with band energies, 6 runs (16 atoms, 100 k-points, spin-polarised): from 3.3 min (bands at 39 k-points) to 11 min (bands at 320 k-points) on 16 vCPUs, summing to 39 min.", "BoltzTraP2, band interpolation and Boltzmann transport (16 atoms, 12 bands, 753 irreducible k-points): 21 s on 4 vCPUs (AMD EPYC).", "Together these used 10 vCPU-hours."]}}